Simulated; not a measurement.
{"formula": "Cu2TaF8", "space_group": "P-3m1", "property": "relaxed structure and formation energy", "method": {"name": "r²SCAN", "program": "dft", "known_error": "On oxides and halides in our tests, it missed measured formation enthalpies by 0.07 eV per atom and volumes by 1% on average. Its competing phases and elements may have used any of our builds. Put on one zero, their energies agreed within 0.13 meV per atom in nine of ten, but about one magnetic run in fifty ended in another state."}, "notes": ["A learned potential took the relaxation's first steps, and DFT finished it. No distortion of lower symmetry was looked for, except any that an order of spins or orbitals brings, so the crystal may be unstable against one.", "The values with spin–orbit coupling rest on a further run, with no atom moved and the spins started along c. All the others leave it out.", "The hull is built from a list of measured and predicted phases of these elements, in the same method. Most of those were relaxed by a learned potential and then loosely by DFT, which in a few left the potential's cell as it was.", "In our tests the cohesive energies of 22 transition metals missed by 0.4 eV per atom on average, and a compound carries its elements' errors in proportion.", "The states at the Fermi level are averaged over about 0.1 eV.", "A label such as F1 counts that element's sites, in the structure's order.", "The formation energy is relative to fcc Cu, bcc Ta and F₂ molecules.", "Our list of phases has no other structure of this formula, so none was compared.", "Without a U, r²SCAN can turn an insulating oxide or halide with moments into a metal.", "r²SCAN can give a metal moments that are too large, or that the real one lacks, and can choose the wrong order."], "caution": "Some of these results are doubtful; see the notes after them.", "values": {"formation_energy_eV_per_atom": -2.525, "energy_above_hull_meV_per_atom": 131, "cohesive_energy_eV_per_atom": 4.6, "band_gap_eV": 0.0, "states_at_fermi_level_per_eV_per_atom": 0.15, "unenhanced_sommerfeld_coefficient_mJ_per_K2_per_mol_of_atoms": 0.35, "density_g_per_cm3": 5.28, "volume_Å3_per_atom": 13.14, "magnetic_order": "ferromagnetic", "kind_of_order_is_decided_in_this_method": false, "net_moment_μB_per_formula_unit": 1.0, "formation_energy_with_spin_orbit_eV_per_atom": -2.523, "band_gap_with_spin_orbit_eV": 0.0, "states_at_fermi_level_with_spin_orbit_per_eV_per_atom": 0.15, "dimensions_of_bonding": 3, "is_polar": false, "nearest_neighbours_Å": {"Ta–F": 1.91, "Cu–F": 1.98}, "neighbours": {"Cu": "5 F (1 at 1.98, 1 at 1.99 and 3 at 2.13 Å) [CuF₅ trigonal bipyramid]", "Ta": "6 F at 1.91 Å [TaF₆ octahedron, angles 86 to 94°]", "F1": "2 Cu at 1.98 and 1.99 Å (180° apart)", "F2": "1 Ta at 1.91 Å and 1 Cu at 2.13 Å (Ta–F–Cu 149°)"}, "shortest_distances_of_other_pairs_Å": {"Cu–Ta": 3.89, "Cu–Cu": 3.98, "Ta–Ta": 3.98}, "lowest_mixture_of_other_formulas": [{"formula": "CuTa2F12", "space_group": "P-1", "share_of_atoms": 0.682, "formation_energy_eV_per_atom": -3.162, "structure_is_by_analogy": true}, {"formula": "CuF2", "space_group": "P2_1/c", "share_of_atoms": 0.273, "formation_energy_eV_per_atom": -1.833, "structure_is_from": "the Materials Project"}, {"formula": "Cu", "share_of_atoms": 0.045}], "energy_above_that_mixture_meV_per_atom": 131}, "structure": {"cell": {"a": 6.479, "c": 3.978}, "sites": [["Cu", "2d", "1/3", "2/3", 0.267], ["Ta", "1a", 0, 0, 0], ["F", "2d", "1/3", "2/3", 0.7659], ["F", "6i", 0.1437, 0.8563, 0.2557]], "relaxed_in": "r²SCAN", "before_relaxation": {"source": "a calculated one from the Alexandria database", "space_group": "P-3m1", "cell": {"a": 6.603, "c": 4.021}, "sites": [["Cu", "2d", "1/3", "2/3", 0.2632], ["Ta", "1a", 0, 0, 0], ["F", "2d", "1/3", "2/3", 0.7624], ["F", "6i", 0.1428, 0.8572, 0.2542]]}}, "notes_on_the_results": {"notes": ["In a separate calculation of its elastic constants at 0 K, a strain lowered the structure's energy, so it came out mechanically unstable. These values are for it undistorted.", "Through its 5 F, Cu shares corners with 2 Cu (Cu–F–Cu 180°) and 3 Ta. Through its 6 F, Ta shares corners with 6 Cu.", "The magnetic order is undecided, since the lowest states are too close to rank with confidence.", "The Cu ions lie on a symmetry axis and, by a rough count from the net moment, may have their d level partly filled, and no run started from a Jahn–Teller distortion that alternates from ion to ion. So r²SCAN could have missed a gap that needs such a distortion, or an order of the orbitals or charges.", "Its Fermi level lies about 0.6 eV above a gap of about 0.5 eV, with 1 electron between them for every 11 atoms, and about 0.5 eV below a gap of about 0.6 eV, with 1 hole between them for every 11 atoms."]}, "run_times": {"relaxation_and_ground_state": ["The learned potential PET-MAD, first guess at the structure, which DFT may not use (11 atoms): 11 s on 4 vCPUs (Intel Xeon).", "r²SCAN single point, 8 runs (11 atoms): from 6 s (243 k-points, light settings) to 16 s (288 k-points, spin-polarised, light settings) on 4 vCPUs (AMD EPYC), summing to 89 s.", "r²SCAN single point, 11 runs (spin-polarised): from 4 s (22 atoms, 5×5×5 k-mesh, light settings) to 43 s (44 atoms, 72 k-points, light settings) on 16 vCPUs (AMD EPYC), summing to 2.6 min.", "r²SCAN relaxation (11 atoms, 288 k-points, spin-polarised, 6 steps): 12 s on 16 vCPUs (AMD EPYC).", "r²SCAN single point with band energies, 2 runs (11 atoms, 832 k-points, spin-polarised): 11 s (bands at 26 k-points) and 19 s (bands at 213 k-points) on 16 vCPUs (AMD EPYC).", "r²SCAN single point with density of states (11 atoms, 200 k-points, 1,600-point k-mesh for the density of states, spin-polarised): 10 s on 16 vCPUs (AMD EPYC).", "r²SCAN+SOC single point with density of states (11 atoms, 200 k-points, 1,600-point k-mesh for the density of states): 27 s on 16 vCPUs (AMD EPYC).", "Together these used 70 vCPU-minutes."]}}